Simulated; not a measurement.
{"formula": "Rb3BiF7", "space_group": "Cm", "property": "Bader charges", "method": {"name": "r²SCAN, with Bader's analysis of the density", "program": "our DFT code", "known_error": "In our tests on over 100 crystals, our DFT code's and VASP's mean charges of an element differed by 0.01 e in the median, and by about 0.3 e at most, in perchlorates, where our DFT code's match a calculation with all the electrons."}, "notes": ["A Bader charge is not an oxidation state: in a salt it's usually smaller, and in an alloy it also counts how the atoms share the space.", "Our own script averages the atoms' charges, and gives any maximum of the density on a bond between two like atoms of a non-metal or metalloid to those atoms.", "The values leave out spin–orbit coupling.", "The remaining notes are on the crystal's structure and ground state.", "r²SCAN can choose the wrong magnetic order, or give one to a crystal that really has none."], "caution": "The crystal's structure or ground state is in some doubt; see the notes after the results.", "values": {"mean_charges_e": {"Rb": 0.92, "Bi": 2.53, "F": -0.75}, "mean_basin_volumes_Å3": {"Rb": 26.7, "Bi": 14.2, "F": 17.1}}, "structure": {"cell": {"a": 9.292, "b": 8.77, "c": 7.034, "beta": 128.25}, "sites": [["Rb", "2a", 0, 0, 0], ["Rb", "4b", 0.0072, 0.2675, 0.5673], ["Bi", "2a", 0.5493, 0, 0.116], ["F", "2a", 0.3722, 0, 0.219], ["F", "2a", 0.6937, 0, 0.964], ["F", "2a", 0.8274, 0, 0.4901], ["F", "4b", 0.1156, 0.2658, 0.2656], ["F", "4b", 0.3629, 0.154, 0.8165]], "relaxed_in": "r²SCAN", "starting_structure": "a calculated one from the Alexandria database"}, "ground_state": {"method": "r²SCAN", "program": "our DFT code", "energy_above_hull_meV_per_atom": 43, "magnetic_order": "ferromagnetic", "kind_of_order_is_decided_in_this_method": false}, "notes_on_the_results": {"notes": ["The basins leave out 5% of the cell, where the density is under 0.001 electrons per bohr³.", "The remaining notes are on the crystal's structure and ground state.", "The magnetic order is undecided, since a rougher run with opposed spins, which are slight within the atomic spheres, ended near or below parallel spins and wasn't followed up.", "In r²SCAN, a gap as narrow as this crystal's is often half the real one, or less.", "By the formula's charges, its Bi has a partly filled s shell, so in the real crystal those ions may split into two valences, and have no moments. In our tests the lowest forms of BaBiO₃, SrBiO₃ and BiO₂ had two Bi sites and no moments."]}, "run_times": {"this_property": ["Our DFT code, r²SCAN single point with Bader charges (11 atoms, 180 k-points, spin-polarised): 18 s on 16 vCPUs (AMD EPYC)."]}}